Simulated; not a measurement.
{"title": "On bare Cr₂O₃(01-12), AlCl₃ converts the oxide: one Cr atom leaves with Cl ligands, and the rest of the reagent stays", "sort": "conversion", "process": "A model of a step in thermal atomic layer etching. Materials and reagents are varied systematically, so this pair needn't be a known or workable etch.", "surface": "bare Cr₂O₃(01-12). The reacting atom is one of the top Cr atoms, chosen for its low coordination. It starts with 5 O as neighbours.", "notation": "Each energy is that of its equation's right side less the left, so it's negative where energy is released. What isn't in square brackets is a gas.", "series": [{"series": "On oxides, AlCl₃ converts the oxide: a metal atom leaves with Cl ligands, and the rest of the reagent stays", "what_changes": "the surface", "here": "bare Cr₂O₃(01-12)"}, {"series": "On bare Cr₂O₃(01-12), a reagent converts the oxide: one Cr atom leaves with Cl ligands, and the rest of the reagent stays", "what_changes": "the reagent", "here": "AlCl₃"}, {"series": "On bare Cr₂O₃(01-12), MCl₃ converts the oxide: one Cr atom leaves with Cl ligands, and the rest of the reagent stays", "what_changes": "the central atom M", "here": "Al"}], "method": {"slab": "The slab was cut from the crystal, at r²SCAN+rVV10's lattice, as a stoichiometric and nonpolar one whose ending the learned potential PET-MAD chose. Both its sides were relaxed in r²SCAN+rVV10 before its lowest atoms were held. Its ions start in high spin, in an antiferromagnetic order. The searches for lower electronic states keep that order, and no Hubbard U is used. For this record DFT relaxed all but the 40 held atoms of the slab's 150 (Cr₆₀O₉₀), in a periodic cell of 11.22 by 11.79 Å at 86° (1.32 nm²) that is 30 Å high.", "dft": "Plane-wave PAW DFT in our DFT code, with a cutoff of 570 eV (around which the plane waves fade out), the Γ point alone, Gaussian smearing of 0.02 eV and a dipole correction. Each gas is one molecule in a box, at the same cutoff. Structures were converged on r²SCAN+rVV10's own forces, to 0.03 eV/Å unless a doubt says otherwise, by our optimiser, in which a learned potential only chooses the next point. Each energy is then a single point with a search for lower electronic states, magnetic ones included. The values in HSE06-D3(BJ), rev-vdW-DF2, RPBE and ωB97M-V are such single points on r²SCAN+rVV10's structures, and not those methods' own minima or saddles. RPBE has no dispersion term, so can put a state that dispersion binds, as it does a large adsorbed molecule, far too high.", "search": "Each changed surface was searched with the potential PET-MAD-S 1.6, learned from r²SCAN without spin, with D3(BJ) added, in 432 relaxations from random starts, short hot dynamics, ligands placed anew and hops of anions. That potential was shown Ga in place of Cr. The lowest forms were then annealed and ranked again by a second learned potential, for further starts. Only forms in which every ligand is whole and bonded to some metal atom or the new centre, and no other metal atom has moved by over 1.6 Å, were counted. Those counts include a deeper search, from new starts and with more moves of anions, for the surface with 1 Al in place of its Cr atom. Molecules' shapes and spins were searched with the learned potential OrbMol-v2. DFT relaxed the lowest one or few of each, and its own lowest is given. A lower form may exist."}, "known_errors": ["This sort of step hasn't been checked against measurements on surfaces.", "A search with twice the effort and another seed led DFT to a form of one of the changed surfaces over 0.1 eV lower in 11 of 46 repeated cases (by up to 1.33 eV). Those repeats were made without any deeper search. On halides, slabs with 1.5 to 2.1 times the atoms changed 12 cases' energies by 0.076 eV on average (2.1% of their mean size), and by at most 0.22. VASP, on the same structures and where it found the same total moments, changed 26 cases' energies by 0.035 eV on average (1.3% of their mean size), and by at most 0.18. A finer k-mesh changed 24 cases' energies by 0.007 eV on average (0.2% of their mean size), and by at most 0.08.", "With two or more ligands on the atom, one search alone can miss a far lower form. ", "Molecules and crystals passed our check of the changes between like cases, against measured or tabulated enthalpies, which include the vibrations that these energies lack. r²SCAN+rVV10's mean errors, with their shares of the enthalpies' mean size, were 0.17 eV (5%) for 19 sublimations of halides, 0.10 eV (9%) for 13 gaseous dimers and adducts, 0.31 eV (33%) for 9 gas reactions that each exchange two to four F for Cl (half of it from InF₃ alone) and 0.33 eV (35%) for 4 reactions that form gaseous acetylacetonates. In the first two groups its values mostly lie above the enthalpies. On r²SCAN+rVV10's structures the four shares were 4, 8, 50 and 52% in HSE06-D3(BJ); 11, 10, 39 and 46% in rev-vdW-DF2; 43, 42, 41 and 53% in RPBE; 4, 5, 35 and 24% in ωB97M-V.", "Energies are electronic ones, extrapolated to no smearing, with no zero-point, thermal or entropy terms and no spin–orbit coupling. They hold for this slab and coverage, and the slab's size wasn't varied for this case.", "These are differences between minima. No barrier was calculated, nor any decomposition of the ligands, and each gas is the one written molecule, though some would condense or form larger ones.", "A conversion counts from the free reagent and the bare surface, so it includes the binding of all that stays. The merely adsorbed reagent may lie far lower, so a negative value doesn't show that the oxide is etched."], "values": [{"quantity": "energy of the conversion", "definition": "[the starting surface] + AlCl₃ → [the surface with 1 Al in place of its Cr atom] + CrCl₃", "eV": {"r²SCAN+rVV10": 0.38, "HSE06-D3(BJ)": 0.14, "rev-vdW-DF2": 0.21, "RPBE": 0.07, "ωB97M-V": 0.29}, "agreement": "The 4 methods with dispersion agree on the sign, and span 0.24 eV, or 63% of r²SCAN+rVV10's value. RPBE, without dispersion, has the same sign as r²SCAN+rVV10."}], "states": {"about": "All of these are r²SCAN+rVV10's, unless a key names another method. An atom's number is its place in the cell, and a bonded neighbour is any atom within about 1.3 times the sum of the covalent radii. Atoms' moments are Hirshfeld's. A slab's gap and edges are those of the whole thin slab at its k-points, surface states and underside included, so they aren't the material's own. Where a molecule has no bound empty level, its LUMO is a state of its box. The dipole is the whole cell's, and is positive where its positive end is on top. Numbers differ from state to state. Positions are those of the reacting atom, its ligands and their bonded neighbours, or of the atoms around a vacancy, with the vacuum along +z.", "each": [{"state": "the starting surface", "formula": "Cr₆₀O₉₀", "bonded_neighbours_Å": {"Cr60": "O133 1.88, O130 1.92, O131 1.94, O117 1.98, O127 2.04"}, "bonds_that_tie_it_to_the_surface_Å": {"Cr60": [1.88, 1.92, 1.94, 1.98, 2.04]}, "bader_charges_e": {"Cr60": 1.8}, "moments_muB": {"cell": 0.0, "Cr60": 2.66, "sizes on the other Cr": "2.56 to 2.66"}, "gap_eV": {"r²SCAN+rVV10": 1.7, "HSE06-D3(BJ)": 3.54}, "band_edges_from_the_vacuum_eV": {"r²SCAN+rVV10": {"highest_filled": -5.16, "lowest_empty": -3.45}, "HSE06-D3(BJ)": {"highest_filled": -6.39, "lowest_empty": -2.85}}, "dipole_e_Å": 0.0, "positions_Å": "Cr60 1.31 7.80 14.93; O117 2.99 8.68 14.37; O127 2.21 6.06 14.37; O130 0.54 7.76 13.18; O131 -0.12 6.57 15.38; O133 0.35 9.36 15.38"}, {"state": "AlCl₃", "formula": "AlCl₃", "bonded_neighbours_Å": {"Al1": "Cl3 2.07, Cl2 2.07, Cl4 2.07"}, "bader_charges_e": {"Al1": 2.44, "Cl4": -0.81}}, {"state": "the surface with 1 Al in place of its Cr atom", "formula": "AlCr₅₉O₉₀", "other_starts_relaxed_by_dft_lie_higher_by_eV": [3.31], "bonded_neighbours_Å": {"Al150": "O132 1.79, O129 1.86, O116 1.87, O130 1.87, O126 1.96"}, "bonds_that_tie_it_to_the_surface_Å": {"Al150": [1.79, 1.86, 1.87, 1.87, 1.96]}, "bader_charges_e": {"Al150": 2.57}, "moments_muB": {"cell": -3.0, "Al150": -0.03, "sizes on the other Cr": "2.56 to 2.66"}, "gap_eV": {"r²SCAN+rVV10": 1.67, "HSE06-D3(BJ)": 3.51}, "band_edges_from_the_vacuum_eV": {"r²SCAN+rVV10": {"highest_filled": -5.16, "lowest_empty": -3.49}, "HSE06-D3(BJ)": {"highest_filled": -6.4, "lowest_empty": -2.89}}, "dipole_e_Å": 0.0, "positions_Å": "O116 2.94 8.64 14.42; O126 2.20 6.14 14.42; O129 0.55 7.77 13.15; O130 -0.05 6.64 15.35; O132 0.43 9.32 15.33; Al150 1.30 7.84 14.85"}, {"state": "CrCl₃", "formula": "CrCl₃", "bonded_neighbours_Å": {"Cr1": "Cl2 2.12, Cl3 2.12, Cl4 2.12"}, "bader_charges_e": {"Cr1": 1.52, "Cl2": -0.51, "Cl3": -0.51, "Cl4": -0.51}, "moments_muB": {"molecule": 3.0, "Cr1": 2.97}, "homo_lumo_gap_eV": {"r²SCAN+rVV10": 1.6, "HSE06-D3(BJ)": 3.29}, "positions_Å": "Cr1 7.63 8.34 7.61; Cl2 9.71 8.26 7.17; Cl3 6.33 7.13 6.43; Cl4 7.06 8.74 9.61"}]}, "run_times": ["r²SCAN+rVV10 relaxation in our DFT code, with the learned potential PET-MAD choosing the steps, 3 runs (150 atoms): 341 to 1,813 s each on 16 vCPUs (AMD EPYC, Intel Xeon).", "r²SCAN+rVV10 single point in our DFT code, with a search for lower electronic states, 3 runs (150 atoms): 132 to 292 s each on 16 vCPUs (AMD EPYC, Intel Xeon, Intel Xeon 6975P-C).", "search for low forms with the learned potential PET-MAD and D3(BJ), 4 runs (150 to 152 atoms): 2,860 to 5,129 s each on 16 vCPUs (AMD EPYC, Intel Xeon).", "search for low forms with the learned potential PET-MAD and D3(BJ) (150 atoms): 2,952 s on 32 vCPUs (AMD EPYC).", "rev-vdW-DF2 single point in our DFT code, with a search for lower electronic states, 2 runs (150 atoms): 69 to 170 s each on 16 vCPUs (AMD EPYC, Intel Xeon 6975P-C).", "RPBE single point in our DFT code, with a search for lower electronic states, 2 runs (150 atoms): 64 to 164 s each on 16 vCPUs (AMD EPYC, Intel Xeon 6975P-C).", "HSE06-D3(BJ) single point in our DFT code, with a search for lower electronic states (150 atoms): 34 s on one H200.", "ωB97M-V single point in our DFT code, with a search for lower electronic states (150 atoms): 69 s on one H200.", "search for a molecule's low forms with the learned potential OrbMol-v2, 2 runs (4 atoms): 10 to 14 s each on 8 vCPUs (AMD EPYC, Intel Xeon).", "r²SCAN+rVV10 relaxation of a molecule in our DFT code, with the learned potential OrbMol-v2 choosing the steps, 2 runs (4 atoms): 15 to 467 s each on 16 vCPUs (AMD EPYC, Intel Xeon).", "r²SCAN+rVV10 single point of a molecule in our DFT code, with a search for lower electronic states, 2 runs (4 atoms): 30 to 334 s each on 8 vCPUs (AMD EPYC, Intel Xeon).", "rev-vdW-DF2 single point of a molecule in our DFT code, with a search for lower electronic states, 2 runs (4 atoms): 22 to 40 s each on 8 vCPUs (AMD EPYC).", "RPBE single point of a molecule in our DFT code, with a search for lower electronic states, 2 runs (4 atoms): 10 to 18 s each on 8 vCPUs (AMD EPYC).", "HSE06-D3(BJ) single point of a molecule in our DFT code, with a search for lower electronic states (4 atoms): 23 s on 8 vCPUs (AMD EPYC).", "ωB97M-V single point of a molecule in our DFT code, with a search for lower electronic states (4 atoms): 54 s on 8 vCPUs (AMD EPYC).", "anneals by molecular dynamics, and relaxations with a learned potential, and not DFT (150 atoms): 128 s on one shared H100.", "HSE06-D3(BJ) single point in our DFT code, with a search for lower electronic states (150 atoms): 22 s on one H100.", "ωB97M-V single point in our DFT code, with a search for lower electronic states (150 atoms): 73 s on one H100.", "HSE06-D3(BJ) single point of a molecule in our DFT code, with a search for lower electronic states (4 atoms): 74 s on 16 vCPUs (Intel Xeon).", "ωB97M-V single point of a molecule in our DFT code, with a search for lower electronic states (4 atoms): 161 s on 16 vCPUs (Intel Xeon)."]}